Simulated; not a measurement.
{"formula": "Mg2SeS", "space_group": "P3m1", "property": "effective masses", "method": {"name": "r²SCAN without spin–orbit coupling or phonons, as the bare bands' conductivity masses, averaged over each edge's carriers at 300 K", "program": "The DFT code and BoltzTraP2 26.3.1", "known_error": "In our tests against HSE06 with spin–orbit coupling, r²SCAN's mean masses were 8% off for the electrons of 12 semiconductors and 13% off for the holes of nine, which were mostly too light."}, "notes": ["A carrier's mass is the harmonic mean over directions.", "The distance to the next band is the least at one k-point, among the states within 0.1 eV of the edge.", "Spin–orbit coupling splits a degenerate valence top, and can make the holes' density-of-states mass lighter.", "The remaining notes are on the crystal's structure and ground state.", "The gap in r²SCAN is typically 20 to 30% too narrow, by our tests."], "values": {"electron_mass_mₑ": 0.26, "electron_masses_by_direction_mₑ": {"in the ab plane": 0.27, "along c": 0.25}, "electron_density_of_states_mass_mₑ": 0.26, "effective_density_of_conduction_states_at_300_K_per_cm3": 3.2e+18, "conduction_bottom_at": "Γ", "distance_to_the_next_conduction_band_eV": 1.3, "hole_mass_mₑ": 1.8, "hole_masses_by_direction_mₑ": {"in the ab plane": 1.3, "along c": 8.7}, "hole_density_of_states_mass_mₑ": 3.6, "effective_density_of_valence_states_at_300_K_per_cm3": 1.7e+20, "valence_top_at": "Γ", "distance_to_the_next_valence_band_eV": 0.0}, "structure": {"cell": {"a": 4.123, "c": 6.64}, "sites": [["Mg", "1a", 0, 0, 0], ["Mg", "1b", "1/3", "2/3", 0.4769], ["Se", "1a", 0, 0, 0.6111], ["S", "1b", "1/3", "2/3", 0.1073]], "relaxed_in": "r²SCAN", "starting_structure": "a calculated one from the Open Quantum Materials Database"}, "ground_state": {"method": "r²SCAN", "program": "dft", "energy_above_hull_meV_per_atom": 21, "magnetic_order": "none"}, "notes_on_the_results": {"notes": ["Two bands meet at the valence top."]}, "run_times": {"this_property": ["r²SCAN single point with band energies, 6 runs (4 atoms, 144 k-points): from 5 s (bands at 4 k-points) to 13 s (bands at 143 k-points) on 4 vCPUs (AMD EPYC), summing to 51 s.", "BoltzTraP2, band interpolation and Boltzmann transport (4 atoms, 4 bands, 326 irreducible k-points): 47 s on 4 vCPUs (AMD EPYC).", "Together these used 6.5 vCPU-minutes."]}}